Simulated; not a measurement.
{"material": "amorphous Hf₀.₉Al₀.₁O₁.₉₅ on 4H-SiC", "family": "amorphous insulators on GaN and silicon carbide", "design": {"channel": "4H-SiC", "host": "Hf", "guest": "Al", "share": 0.1, "nitrogen": 0}, "what": "one periodic stack of amorphous Hf₀.₉Al₀.₁O₁.₉₅ and 4H-SiC(0001), with two interfaces", "formula": "Al4Hf31C120H24O80Si120", "method": "Quenched from the melt with the learned potential PET-MAD, and partly relaxed in r²SCAN with the channel's inner planes held. The barriers use this stack's line-up, HSE06 edges for the channel, and dielectric-dependent PBE0 edges for the vibrating glass. The channel is two mirrored halves, whose backs are capped with hydrogen and face each other across a gap.", "check_against_measurements": {"summary": "Barriers for holes were compared with 18 photoemission values from three groups, mostly of simple oxides on GaN. A change of insulator within one group's values was 0.63 eV off, against 1.03 eV for predicting no change, but among the metal oxides alone it was hardly better than predicting no change. Barriers for electrons failed the same check (1.6 eV off, no better than no change), and oxynitrides, the interface's own dipole and the other properties are unchecked.", "properties": {"barrier for holes": {"bar": "missed, with an error in a change of 0.63 eV, where 0.5 was allowed and predicting no change gives 1.03", "least_change_taken_as_resolved": "0.65 eV"}}, "failed": {"barrier for electrons": "an error in a change of 1.63 eV, against a bar of 0.50 and 1.60 for predicting no change"}}, "known_limit": "Against 12 measured cases on GaN and SiC, ten of this method's conduction edges were within about 0.8 eV, as often high as low. MgO's was about 3 eV too low, and that of an oxide of Al and Ti 1.5 eV too high. So a change in the barrier for electrons between insulators was no better than predicting none.", "caveats": ["By our own rule, a cell is partly crystallised if its cations' strongest Bragg peak is over half a perfect crystal's. Glassy ones have 0.15 to 0.4 of it, and some lie between.", "The hybrid's gaps of these glasses can miss those of real films by about 2 eV either way. Silica's is 9.9 eV against a measured 8.9 (Afanas'ev and Stesmans, 2000), and MgO's barriers on GaN are 2.3 eV for holes and 0.1 for electrons, against a measured 1.2 and 2.8 (Supardan and colleagues, 2019)."], "against_photoemission": "This very pair wasn't compared. In the check's HfO₂ on 4H-SiC, the insulator's conduction edge over the channel's valence edge is 0.23 eV above one group's measured value, and the barrier for holes is 0.57 eV above one group's measured value. This design may miss by another amount.", "quench_ps": 13.8, "partly_crystallised": false, "strongest_bragg_peak_of_the_cations": 0.246, "barriers_ev": {"electrons": 0.712, "holes": 2.218}, "r2scan_gap_at_one_k_point_ev": 2.661, "largest_force_left_ev_angstrom": 0.136, "structure_from_learned_potential": {"lattice_angstrom": [[9.228, 5.328, 0.0], [-9.228, 5.328, 0.0], [0.0, 0.0, 46.247]], "sites_fractional": [["Si", 0.998, 0.5029, 0.593], ["Si", 0.1662, 0.8378, 0.5918], ["Si", 0.999, 0.0039, 0.5925], ["Si", 0.167, 0.338, 0.5946], ["Si", 0.3294, 0.6687, 0.5928], ["Si", 0.3296, 0.1655, 0.5933], ["Si", 0.4985, 0.5045, 0.5919], ["Si", 0.665, 0.8369, 0.5942], ["Si", 0.4991, 0.0038, 0.5929], ["Si", 0.6661, 0.3376, 0.5918], ["Si", 0.8323, 0.6717, 0.5922], ["Si", 0.8317, 0.1719, 0.5927], ["C", 0.1633, 0.6692, 0.5789], ["C", 0.3326, 0.0022, 0.5785], ["C", 0.1658, 0.1702, 0.5799], ["C", 0.331, 0.5025, 0.5793], ["C", 0.4989, 0.8358, 0.58], ["C", 0.497, 0.3341, 0.5794], ["C", 0.6658, 0.6719, 0.5788], ["C", 0.8319, 0.0037, 0.5798], ["C", 0.6661, 0.1706, 0.5788], ["C", 0.8325, 0.5034, 0.5789], ["C", 0.9995, 0.8379, 0.579], ["C", 1.0, 0.3367, 0.5798], ["Si", 0.1659, 0.6669, 0.5382], ["Si", 0.3333, 0.0003, 0.5381], ["Si", 0.1666, 0.1675, 0.5386], ["Si", 0.3326, 0.5002, 0.5385], ["Si", 0.4999, 0.8335, 0.5387], ["Si", 0.4992, 0.333, 0.5383], ["Si", 0.6664, 0.668, 0.5383], ["Si", 0.8329, 0.0004, 0.5385], ["Si", 0.6666, 0.1673, 0.5381], ["Si", 0.8332, 0.5005, 0.5381], ["Si", 0.9999, 0.8342, 0.5381], ["Si", 0.0003, 0.3339, 0.5386], ["C", 0.1667, 0.5, 0.5246], ["C", 0.3333, 0.8333, 0.5246], ["C", 0.1667, 1.0, 0.5246], ["C", 0.3333, 0.3333, 0.5246], ["C", 0.5, 0.6667, 0.5246], ["C", 0.5, 0.1667, 0.5246], ["C", 0.6667, 0.5, 0.5246], ["C", 0.8333, 0.8333, 0.5246], ["C", 0.6667, 1.0, 0.5246], ["C", 0.8333, 0.3333, 0.5246], ["C", 0.0, 0.6667, 0.5246], ["C", 0.0, 0.1667, 0.5246], ["Si", 0.1667, 0.5, 0.4837], ["Si", 0.3333, 0.8333, 0.4837], ["Si", 0.1667, 1.0, 0.4837], ["Si", 0.3333, 0.3333, 0.4837], ["Si", 0.5, 0.6667, 0.4837], ["Si", 0.5, 0.1667, 0.4837], ["Si", 0.6667, 0.5, 0.4837], ["Si", 0.8333, 0.8333, 0.4837], ["Si", 0.6667, 1.0, 0.4837], ["Si", 0.8333, 0.3333, 0.4837], ["Si", 0.0, 0.6667, 0.4837], ["Si", 0.0, 0.1667, 0.4837], ["C", 0.1667, 0.6667, 0.47], ["C", 0.3333, 0.0, 0.47], ["C", 0.1667, 0.1667, 0.47], ["C", 0.3333, 0.5, 0.47], ["C", 0.5, 0.8333, 0.47], ["C", 0.5, 0.3333, 0.47], ["C", 0.6667, 0.6667, 0.47], ["C", 0.8333, 0.0, 0.47], ["C", 0.6667, 0.1667, 0.47], ["C", 0.8333, 0.5, 0.47], ["C", 0.0, 0.8333, 0.47], ["C", 0.0, 0.3333, 0.47], ["Si", 0.1667, 0.6667, 0.4292], ["Si", 0.3333, 0.0, 0.4292], ["Si", 0.1667, 0.1667, 0.4292], ["Si", 0.3333, 0.5, 0.4292], ["Si", 0.5, 0.8333, 0.4292], ["Si", 0.5, 0.3333, 0.4292], ["Si", 0.6667, 0.6667, 0.4292], ["Si", 0.8333, 0.0, 0.4292], ["Si", 0.6667, 0.1667, 0.4292], ["Si", 0.8333, 0.5, 0.4292], ["Si", 0.0, 0.8333, 0.4292], ["Si", 0.0, 0.3333, 0.4292], ["C", 1.0, 0.5, 0.4157], ["C", 0.1667, 0.8333, 0.4157], ["C", 0.0, 0.0, 0.4157], ["C", 0.1667, 0.3333, 0.4157], ["C", 0.3333, 0.6667, 0.4157], ["C", 0.3333, 0.1667, 0.4157], ["C", 0.5, 0.5, 0.4157], ["C", 0.6667, 0.8333, 0.4157], ["C", 0.5, 1.0, 0.4157], ["C", 0.6667, 0.3333, 0.4157], ["C", 0.8333, 0.6667, 0.4157], ["C", 0.8333, 0.1667, 0.4157], ["Si", 1.0, 0.5, 0.3748], ["Si", 0.1667, 0.8333, 0.3748], ["Si", 0.0, 0.0, 0.3748], ["Si", 0.1667, 0.3333, 0.3748], ["Si", 0.3333, 0.6667, 0.3748], ["Si", 0.3333, 0.1667, 0.3748], ["Si", 0.5, 0.5, 0.3748], ["Si", 0.6667, 0.8333, 0.3748], ["Si", 0.5, 1.0, 0.3748], ["Si", 0.6667, 0.3333, 0.3748], ["Si", 0.8333, 0.6667, 0.3748], ["Si", 0.8333, 0.1667, 0.3748], ["C", 0.1667, 0.6667, 0.3611], ["C", 0.3333, 0.0, 0.3611], ["C", 0.1667, 0.1667, 0.3611], ["C", 0.3333, 0.5, 0.3611], ["C", 0.5, 0.8333, 0.3611], ["C", 0.5, 0.3333, 0.3611], ["C", 0.6667, 0.6667, 0.3611], ["C", 0.8333, 0.0, 0.3611], ["C", 0.6667, 0.1667, 0.3611], ["C", 0.8333, 0.5, 0.3611], ["C", 0.0, 0.8333, 0.3611], ["C", 0.0, 0.3333, 0.3611], ["H", 0.1667, 0.6667, 0.338], ["H", 0.3333, 0.0, 0.338], ["H", 0.1667, 0.1667, 0.338], ["H", 0.3333, 0.5, 0.338], ["H", 0.5, 0.8333, 0.338], ["H", 0.5, 0.3333, 0.338], ["H", 0.6667, 0.6667, 0.338], ["H", 0.8333, 0.0, 0.338], ["H", 0.6667, 0.1667, 0.338], ["H", 0.8333, 0.5, 0.338], ["H", 0.0, 0.8333, 0.338], ["H", 0.0, 0.3333, 0.338], ["Si", 0.9988, 0.5022, 0.9994], ["Si", 0.1651, 0.8352, 0.0008], ["Si", 0.0032, 0.006, 0.001], ["Si", 0.168, 0.3372, 1.0], ["Si", 0.3343, 0.6691, 0.0002], ["Si", 0.3349, 0.1714, 0.9993], ["Si", 0.4994, 0.5008, 0.0015], ["Si", 0.6676, 0.8342, 0.9993], ["Si", 0.5038, 0.0014, 0.9988], ["Si", 0.6665, 0.3368, 0.0004], ["Si", 0.8354, 0.6731, 0.0002], ["Si", 0.832, 0.1656, 0.9994], ["C", 0.1654, 0.6679, 0.0133], ["C", 0.3344, 0.0019, 0.0119], ["C", 0.1691, 0.1715, 0.014], ["C", 0.3338, 0.5029, 0.014], ["C", 0.5018, 0.8343, 0.0134], ["C", 0.5004, 0.335, 0.0141], ["C", 0.6677, 0.6686, 0.0133], ["C", 0.8329, 0.0001, 0.0136], ["C", 0.6671, 0.1695, 0.0134], ["C", 0.8351, 0.5049, 0.0131], ["C", 0.001, 0.8364, 0.0142], ["C", 0.9993, 0.3359, 0.0124], ["Si", 0.1662, 0.6666, 0.0545], ["Si", 0.3337, 0.0005, 0.0539], ["Si", 0.1673, 0.1678, 0.0545], ["Si", 0.3333, 0.5004, 0.0546], ["Si", 0.5007, 0.8336, 0.0542], ["Si", 0.4997, 0.3332, 0.0547], ["Si", 0.667, 0.6673, 0.0545], ["Si", 0.8328, 0.9998, 0.0544], ["Si", 0.6665, 0.1669, 0.0541], ["Si", 0.834, 0.501, 0.0544], ["Si", 0.0001, 0.8336, 0.0548], ["Si", 0.9997, 0.3338, 0.054], ["C", 0.1667, 0.5, 0.0679], ["C", 0.3333, 0.8333, 0.0679], ["C", 0.1667, 1.0, 0.0679], ["C", 0.3333, 0.3333, 0.0679], ["C", 0.5, 0.6667, 0.0679], ["C", 0.5, 0.1667, 0.0679], ["C", 0.6667, 0.5, 0.0679], ["C", 0.8333, 0.8333, 0.0679], ["C", 0.6667, 1.0, 0.0679], ["C", 0.8333, 0.3333, 0.0679], ["C", 0.0, 0.6667, 0.0679], ["C", 0.0, 0.1667, 0.0679], ["Si", 0.1667, 0.5, 0.1089], ["Si", 0.3333, 0.8333, 0.1089], ["Si", 0.1667, 1.0, 0.1089], ["Si", 0.3333, 0.3333, 0.1089], ["Si", 0.5, 0.6667, 0.1089], ["Si", 0.5, 0.1667, 0.1089], ["Si", 0.6667, 0.5, 0.1089], ["Si", 0.8333, 0.8333, 0.1089], ["Si", 0.6667, 1.0, 0.1089], ["Si", 0.8333, 0.3333, 0.1089], ["Si", 0.0, 0.6667, 0.1089], ["Si", 0.0, 0.1667, 0.1089], ["C", 0.1667, 0.6667, 0.1225], ["C", 0.3333, 0.0, 0.1225], ["C", 0.1667, 0.1667, 0.1225], ["C", 0.3333, 0.5, 0.1225], ["C", 0.5, 0.8333, 0.1225], ["C", 0.5, 0.3333, 0.1225], ["C", 0.6667, 0.6667, 0.1225], ["C", 0.8333, 0.0, 0.1225], ["C", 0.6667, 0.1667, 0.1225], ["C", 0.8333, 0.5, 0.1225], ["C", 0.0, 0.8333, 0.1225], ["C", 0.0, 0.3333, 0.1225], ["Si", 0.1667, 0.6667, 0.1633], ["Si", 0.3333, 0.0, 0.1633], ["Si", 0.1667, 0.1667, 0.1633], ["Si", 0.3333, 0.5, 0.1633], ["Si", 0.5, 0.8333, 0.1633], ["Si", 0.5, 0.3333, 0.1633], ["Si", 0.6667, 0.6667, 0.1633], ["Si", 0.8333, 0.0, 0.1633], ["Si", 0.6667, 0.1667, 0.1633], ["Si", 0.8333, 0.5, 0.1633], ["Si", 0.0, 0.8333, 0.1633], ["Si", 0.0, 0.3333, 0.1633], ["C", 1.0, 0.5, 0.1768], ["C", 0.1667, 0.8333, 0.1768], ["C", 0.0, 0.0, 0.1768], ["C", 0.1667, 0.3333, 0.1768], ["C", 0.3333, 0.6667, 0.1768], ["C", 0.3333, 0.1667, 0.1768], ["C", 0.5, 0.5, 0.1768], ["C", 0.6667, 0.8333, 0.1768], ["C", 0.5, 1.0, 0.1768], ["C", 0.6667, 0.3333, 0.1768], ["C", 0.8333, 0.6667, 0.1768], ["C", 0.8333, 0.1667, 0.1768], ["Si", 1.0, 0.5, 0.2178], ["Si", 0.1667, 0.8333, 0.2178], ["Si", 0.0, 0.0, 0.2178], ["Si", 0.1667, 0.3333, 0.2178], ["Si", 0.3333, 0.6667, 0.2178], ["Si", 0.3333, 0.1667, 0.2178], ["Si", 0.5, 0.5, 0.2178], ["Si", 0.6667, 0.8333, 0.2178], ["Si", 0.5, 1.0, 0.2178], ["Si", 0.6667, 0.3333, 0.2178], ["Si", 0.8333, 0.6667, 0.2178], ["Si", 0.8333, 0.1667, 0.2178], ["C", 0.1667, 0.6667, 0.2314], ["C", 0.3333, 0.0, 0.2314], ["C", 0.1667, 0.1667, 0.2314], ["C", 0.3333, 0.5, 0.2314], ["C", 0.5, 0.8333, 0.2314], ["C", 0.5, 0.3333, 0.2314], ["C", 0.6667, 0.6667, 0.2314], ["C", 0.8333, 0.0, 0.2314], ["C", 0.6667, 0.1667, 0.2314], ["C", 0.8333, 0.5, 0.2314], ["C", 0.0, 0.8333, 0.2314], ["C", 0.0, 0.3333, 0.2314], ["H", 0.1667, 0.6667, 0.2545], ["H", 0.3333, 0.0, 0.2545], ["H", 0.1667, 0.1667, 0.2545], ["H", 0.3333, 0.5, 0.2545], ["H", 0.5, 0.8333, 0.2545], ["H", 0.5, 0.3333, 0.2545], ["H", 0.6667, 0.6667, 0.2545], ["H", 0.8333, 0.0, 0.2545], ["H", 0.6667, 0.1667, 0.2545], ["H", 0.8333, 0.5, 0.2545], ["H", 0.0, 0.8333, 0.2545], ["H", 0.0, 0.3333, 0.2545], ["O", 0.1061, 0.516, 0.8289], ["O", 0.9517, 0.2087, 0.676], ["O", 0.4704, 0.2607, 0.7311], ["Hf", 0.9562, 0.8549, 0.8224], ["Al", 0.2423, 0.1316, 0.8181], ["Hf", 0.783, 0.5413, 0.8679], ["O", 0.1656, 0.0188, 0.7377], ["O", 0.0119, 0.6496, 0.7343], ["Hf", 0.8807, 0.6857, 0.703], ["O", 0.9967, 0.503, 0.6288], ["O", 0.8426, 0.6953, 0.9636], ["O", 0.6293, 0.7494, 0.9041], ["Hf", 0.8684, 0.3439, 0.6628], ["Hf", 0.6257, 0.2267, 0.8141], ["O", 0.3872, 0.4369, 0.7496], ["O", 0.3177, 0.6693, 0.9652], ["O", 0.939, 0.9256, 0.6831], ["Hf", 0.1851, 0.33, 0.7598], ["O", 0.6235, 0.0633, 0.7909], ["O", 0.3418, 0.1895, 0.9642], ["O", 0.9097, 0.6938, 0.7929], ["O", 0.7941, 0.4412, 0.8299], ["O", 0.508, 0.5101, 0.6268], ["O", 0.6664, 0.8256, 0.9628], ["Hf", 0.1761, 0.689, 0.6548], ["O", 0.3851, 0.5156, 0.6861], ["O", 0.1978, 0.6997, 0.9122], ["Al", 0.0055, 0.8562, 0.9483], ["Hf", 0.5022, 0.1674, 0.6548], ["Hf", 0.5051, 0.7404, 0.6873], ["O", 0.6676, 0.344, 0.6282], ["O", 0.9973, 0.0037, 0.6289], ["O", 0.4424, 0.7677, 0.7926], ["O", 0.7086, 0.9318, 0.6915], ["O", 0.1791, 0.346, 0.9648], ["O", 0.8251, 0.1509, 0.9648], ["Hf", 0.6709, 0.0013, 0.9371], ["Hf", 0.8825, 0.9843, 0.7234], ["Hf", 0.664, 0.5237, 0.6521], ["O", 0.9926, 0.234, 0.8673], ["O", 0.533, 0.9526, 0.9034], ["O", 0.0143, 0.0016, 0.9663], ["Hf", 0.794, 0.201, 0.8821], ["O", 0.896, 0.8189, 0.7378], ["Al", 0.1756, 0.6751, 0.9486], ["O", 0.1877, 0.2039, 0.9077], ["O", 0.1454, 0.7131, 0.7931], ["O", 0.4708, 0.7354, 0.7279], ["O", 0.7149, 0.21, 0.9213], ["O", 0.8339, 0.515, 0.6754], ["O", 0.1452, 0.3567, 0.719], ["O", 0.6732, 0.2071, 0.6783], ["Hf", 0.0763, 0.3194, 0.8306], ["O", 0.1941, 0.172, 0.6802], ["O", 0.8357, 0.0535, 0.9045], ["O", 0.7084, 0.5042, 0.7271], ["Hf", 0.3123, 0.3239, 0.9391], ["O", 0.9052, 0.2577, 0.8076], ["O", 0.6761, 0.8534, 0.63], ["O", 0.6028, 0.5383, 0.8603], ["O", 0.5554, 0.0802, 0.7349], ["O", 0.9835, 0.1315, 0.7572], ["Hf", 0.814, 0.4156, 0.9332], ["O", 0.8676, 0.4177, 0.8884], ["Hf", 0.9457, 0.519, 0.7975], ["O", 0.7459, 0.5437, 0.9145], ["Hf", 0.2894, 0.7139, 0.8203], ["Hf", 0.3613, 0.8001, 0.886], ["O", 0.348, 0.7776, 0.6798], ["O", 0.3217, 0.147, 0.6288], ["O", 0.335, 0.0281, 0.6799], ["O", 0.3082, 0.854, 0.8493], ["Hf", 0.6838, 0.3031, 0.7353], ["Hf", 0.3513, 0.0509, 0.7225], ["O", 0.105, 0.0548, 0.8476], ["O", 0.17, 0.3416, 0.6298], ["O", 0.8714, 0.3431, 0.7181], ["O", 0.0747, 0.784, 0.68], ["Hf", 0.6445, 0.641, 0.936], ["O", 0.7549, 0.3592, 0.7761], ["O", 0.9231, 0.7369, 0.8569], ["O", 0.6704, 0.6485, 0.6871], ["O", 0.5041, 0.0222, 0.6277], ["O", 0.1417, 0.8158, 0.9638], ["O", 0.8311, 0.9374, 0.8153], ["O", 0.0966, 0.4581, 0.7673], ["O", 0.5186, 0.9942, 0.9642], ["Hf", 0.0654, 0.4942, 0.7243], ["O", 0.4507, 0.4877, 0.9124], ["O", 0.3126, 0.6682, 0.6275], ["O", 0.2983, 0.8761, 0.7491], ["O", 0.4968, 0.5011, 0.9659], ["O", 0.0019, 0.5176, 0.9616], ["Hf", 0.0186, 0.0536, 0.8897], ["O", 0.1647, 0.8425, 0.6277], ["Hf", 0.504, 0.4533, 0.7141], ["Hf", 0.8121, 0.0612, 0.7871], ["Hf", 0.8337, 0.0099, 0.6552], ["O", 0.1349, 0.9722, 0.7971], ["O", 0.4271, 0.1906, 0.8165], ["Hf", 0.1365, 0.9843, 0.6601], ["O", 0.0901, 0.4993, 0.6795], ["O", 0.3913, 0.6533, 0.8633], ["O", 0.2035, 0.2723, 0.8053], ["O", 0.9934, 0.8863, 0.9124], ["O", 0.7175, 0.9425, 0.7514], ["O", 0.6774, 0.3578, 0.9655], ["O", 0.8286, 0.1752, 0.6286], ["Al", 0.5107, 0.6033, 0.8807], ["Hf", 0.1831, 0.344, 0.6732], ["O", 0.8266, 0.6701, 0.6271], ["Hf", 0.4975, 0.8847, 0.7565], ["Hf", 0.0905, 0.8327, 0.7615], ["O", 0.657, 0.1564, 0.8509], ["O", 0.5165, 0.3504, 0.6763]]}, "structure_after_r2scan": {"lattice_angstrom": [[9.228, 5.328, 0.0], [-9.228, 5.328, 0.0], [0.0, 0.0, 46.247]], "sites_fractional": [["Si", 0.9989, 0.4985, 0.5931], ["Si", 0.1666, 0.8331, 0.5919], ["Si", 0.0003, 0.0, 0.5923], ["Si", 0.1677, 0.3337, 0.5941], ["Si", 0.3315, 0.6663, 0.593], ["Si", 0.3311, 0.162, 0.5931], ["Si", 0.5001, 0.5017, 0.5921], ["Si", 0.6655, 0.8327, 0.5934], ["Si", 0.5003, 0.9999, 0.5923], ["Si", 0.6666, 0.3332, 0.5915], ["Si", 0.8332, 0.6679, 0.592], ["Si", 0.8318, 0.1675, 0.5926], ["C", 0.1645, 0.6655, 0.5792], ["C", 0.3329, 0.9981, 0.5786], ["C", 0.1668, 0.1667, 0.5797], ["C", 0.3325, 0.5002, 0.5796], ["C", 0.4995, 0.8325, 0.5797], ["C", 0.498, 0.3316, 0.5794], ["C", 0.6667, 0.6683, 0.5787], ["C", 0.8331, 0.0006, 0.5797], ["C", 0.6668, 0.1672, 0.5786], ["C", 0.8335, 0.5, 0.5791], ["C", 0.0005, 0.8343, 0.579], ["C", 0.0003, 0.3329, 0.5798], ["Si", 0.1661, 0.6663, 0.5383], ["Si", 0.3332, 0.9995, 0.5381], ["Si", 0.1668, 0.1668, 0.5385], ["Si", 0.333, 0.5, 0.5385], ["Si", 0.4998, 0.8328, 0.5385], ["Si", 0.4993, 0.3326, 0.5384], ["Si", 0.6665, 0.6673, 0.5382], ["Si", 0.8332, 0.0, 0.5384], ["Si", 0.6668, 0.1668, 0.538], ["Si", 0.8335, 0.4999, 0.5382], ["Si", 0.0001, 0.8335, 0.5381], ["Si", 0.0002, 0.3332, 0.5386], ["C", 0.1667, 0.5, 0.5246], ["C", 0.3333, 0.8333, 0.5246], ["C", 0.1667, 1.0, 0.5246], ["C", 0.3333, 0.3333, 0.5246], ["C", 0.5, 0.6667, 0.5246], ["C", 0.5, 0.1667, 0.5246], ["C", 0.6667, 0.5, 0.5246], ["C", 0.8333, 0.8333, 0.5246], ["C", 0.6667, 1.0, 0.5246], ["C", 0.8333, 0.3333, 0.5246], ["C", 0.0, 0.6667, 0.5246], ["C", 0.0, 0.1667, 0.5246], ["Si", 0.1667, 0.5, 0.4837], ["Si", 0.3333, 0.8333, 0.4837], ["Si", 0.1667, 1.0, 0.4837], ["Si", 0.3333, 0.3333, 0.4837], ["Si", 0.5, 0.6667, 0.4837], ["Si", 0.5, 0.1667, 0.4837], ["Si", 0.6667, 0.5, 0.4837], ["Si", 0.8333, 0.8333, 0.4837], ["Si", 0.6667, 1.0, 0.4837], ["Si", 0.8333, 0.3333, 0.4837], ["Si", 0.0, 0.6667, 0.4837], ["Si", 0.0, 0.1667, 0.4837], ["C", 0.1667, 0.6667, 0.47], ["C", 0.3333, 0.0, 0.47], ["C", 0.1667, 0.1667, 0.47], ["C", 0.3333, 0.5, 0.47], ["C", 0.5, 0.8333, 0.47], ["C", 0.5, 0.3333, 0.47], ["C", 0.6667, 0.6667, 0.47], ["C", 0.8333, 0.0, 0.47], ["C", 0.6667, 0.1667, 0.47], ["C", 0.8333, 0.5, 0.47], ["C", 0.0, 0.8333, 0.47], ["C", 0.0, 0.3333, 0.47], ["Si", 0.1667, 0.6667, 0.4292], ["Si", 0.3333, 0.0, 0.4292], ["Si", 0.1667, 0.1667, 0.4292], ["Si", 0.3333, 0.5, 0.4292], ["Si", 0.5, 0.8333, 0.4292], ["Si", 0.5, 0.3333, 0.4292], ["Si", 0.6667, 0.6667, 0.4292], ["Si", 0.8333, 0.0, 0.4292], ["Si", 0.6667, 0.1667, 0.4292], ["Si", 0.8333, 0.5, 0.4292], ["Si", 0.0, 0.8333, 0.4292], ["Si", 0.0, 0.3333, 0.4292], ["C", 1.0, 0.5, 0.4157], ["C", 0.1667, 0.8333, 0.4157], ["C", 0.0, 0.0, 0.4157], ["C", 0.1667, 0.3333, 0.4157], ["C", 0.3333, 0.6667, 0.4157], ["C", 0.3333, 0.1667, 0.4157], ["C", 0.5, 0.5, 0.4157], ["C", 0.6667, 0.8333, 0.4157], ["C", 0.5, 1.0, 0.4157], ["C", 0.6667, 0.3333, 0.4157], ["C", 0.8333, 0.6667, 0.4157], ["C", 0.8333, 0.1667, 0.4157], ["Si", 1.0, 0.5, 0.3748], ["Si", 0.1667, 0.8333, 0.3748], ["Si", 0.0, 0.0, 0.3748], ["Si", 0.1667, 0.3333, 0.3748], ["Si", 0.3333, 0.6667, 0.3748], ["Si", 0.3333, 0.1667, 0.3748], ["Si", 0.5, 0.5, 0.3748], ["Si", 0.6667, 0.8333, 0.3748], ["Si", 0.5, 1.0, 0.3748], ["Si", 0.6667, 0.3333, 0.3748], ["Si", 0.8333, 0.6667, 0.3748], ["Si", 0.8333, 0.1667, 0.3748], ["C", 0.1667, 0.6667, 0.3611], ["C", 0.3333, 0.0, 0.3611], ["C", 0.1667, 0.1667, 0.3611], ["C", 0.3333, 0.5, 0.3611], ["C", 0.5, 0.8333, 0.3611], ["C", 0.5, 0.3333, 0.3611], ["C", 0.6667, 0.6667, 0.3611], ["C", 0.8333, 0.0, 0.3611], ["C", 0.6667, 0.1667, 0.3611], ["C", 0.8333, 0.5, 0.3611], ["C", 0.0, 0.8333, 0.3611], ["C", 0.0, 0.3333, 0.3611], ["H", 0.1667, 0.6667, 0.338], ["H", 0.3333, 0.0, 0.338], ["H", 0.1667, 0.1667, 0.338], ["H", 0.3333, 0.5, 0.338], ["H", 0.5, 0.8333, 0.338], ["H", 0.5, 0.3333, 0.338], ["H", 0.6667, 0.6667, 0.338], ["H", 0.8333, 0.0, 0.338], ["H", 0.6667, 0.1667, 0.338], ["H", 0.8333, 0.5, 0.338], ["H", 0.0, 0.8333, 0.338], ["H", 0.0, 0.3333, 0.338], ["Si", 0.9989, 0.4994, 0.0], ["Si", 0.1648, 0.8317, 0.0008], ["Si", 0.0026, 0.0033, 0.0002], ["Si", 0.168, 0.3349, 0.9998], ["Si", 0.3337, 0.667, 0.0002], ["Si", 0.3342, 0.1673, 0.9997], ["Si", 0.4985, 0.4981, 0.0011], ["Si", 0.6664, 0.8306, 0.9988], ["Si", 0.503, 0.9988, 0.9994], ["Si", 0.6652, 0.334, 0.0005], ["Si", 0.8343, 0.6693, 0.0004], ["Si", 0.8322, 0.1697, 0.9984], ["C", 0.1652, 0.6658, 0.0136], ["C", 0.3335, 0.9986, 0.0122], ["C", 0.168, 0.1685, 0.0137], ["C", 0.3336, 0.5009, 0.0138], ["C", 0.5013, 0.8319, 0.0134], ["C", 0.4995, 0.3326, 0.0141], ["C", 0.6669, 0.6659, 0.0132], ["C", 0.8327, 0.0013, 0.0121], ["C", 0.6665, 0.168, 0.0135], ["C", 0.8341, 0.5019, 0.0132], ["C", 0.0004, 0.8343, 0.014], ["C", 0.9999, 0.334, 0.0126], ["Si", 0.1661, 0.6663, 0.0545], ["Si", 0.3334, 0.9998, 0.054], ["Si", 0.167, 0.1672, 0.0543], ["Si", 0.3333, 0.5001, 0.0544], ["Si", 0.5006, 0.8329, 0.0542], ["Si", 0.4996, 0.3329, 0.0546], ["Si", 0.6666, 0.6667, 0.0544], ["Si", 0.8327, 0.0004, 0.0537], ["Si", 0.6666, 0.1666, 0.0542], ["Si", 0.8337, 0.5005, 0.0544], ["Si", 0.0, 0.8333, 0.0547], ["Si", 0.9997, 0.3332, 0.054], ["C", 0.1667, 0.5, 0.0679], ["C", 0.3333, 0.8333, 0.0679], ["C", 0.1667, 1.0, 0.0679], ["C", 0.3333, 0.3333, 0.0679], ["C", 0.5, 0.6667, 0.0679], ["C", 0.5, 0.1667, 0.0679], ["C", 0.6667, 0.5, 0.0679], ["C", 0.8333, 0.8333, 0.0679], ["C", 0.6667, 1.0, 0.0679], ["C", 0.8333, 0.3333, 0.0679], ["C", 0.0, 0.6667, 0.0679], ["C", 0.0, 0.1667, 0.0679], ["Si", 0.1667, 0.5, 0.1089], ["Si", 0.3333, 0.8333, 0.1089], ["Si", 0.1667, 1.0, 0.1089], ["Si", 0.3333, 0.3333, 0.1089], ["Si", 0.5, 0.6667, 0.1089], ["Si", 0.5, 0.1667, 0.1089], ["Si", 0.6667, 0.5, 0.1089], ["Si", 0.8333, 0.8333, 0.1089], ["Si", 0.6667, 1.0, 0.1089], ["Si", 0.8333, 0.3333, 0.1089], ["Si", 0.0, 0.6667, 0.1089], ["Si", 0.0, 0.1667, 0.1089], ["C", 0.1667, 0.6667, 0.1225], ["C", 0.3333, 0.0, 0.1225], ["C", 0.1667, 0.1667, 0.1225], ["C", 0.3333, 0.5, 0.1225], ["C", 0.5, 0.8333, 0.1225], ["C", 0.5, 0.3333, 0.1225], ["C", 0.6667, 0.6667, 0.1225], ["C", 0.8333, 0.0, 0.1225], ["C", 0.6667, 0.1667, 0.1225], ["C", 0.8333, 0.5, 0.1225], ["C", 0.0, 0.8333, 0.1225], ["C", 0.0, 0.3333, 0.1225], ["Si", 0.1667, 0.6667, 0.1633], ["Si", 0.3333, 0.0, 0.1633], ["Si", 0.1667, 0.1667, 0.1633], ["Si", 0.3333, 0.5, 0.1633], ["Si", 0.5, 0.8333, 0.1633], ["Si", 0.5, 0.3333, 0.1633], ["Si", 0.6667, 0.6667, 0.1633], ["Si", 0.8333, 0.0, 0.1633], ["Si", 0.6667, 0.1667, 0.1633], ["Si", 0.8333, 0.5, 0.1633], ["Si", 0.0, 0.8333, 0.1633], ["Si", 0.0, 0.3333, 0.1633], ["C", 1.0, 0.5, 0.1768], ["C", 0.1667, 0.8333, 0.1768], ["C", 0.0, 0.0, 0.1768], ["C", 0.1667, 0.3333, 0.1768], ["C", 0.3333, 0.6667, 0.1768], ["C", 0.3333, 0.1667, 0.1768], ["C", 0.5, 0.5, 0.1768], ["C", 0.6667, 0.8333, 0.1768], ["C", 0.5, 1.0, 0.1768], ["C", 0.6667, 0.3333, 0.1768], ["C", 0.8333, 0.6667, 0.1768], ["C", 0.8333, 0.1667, 0.1768], ["Si", 1.0, 0.5, 0.2178], ["Si", 0.1667, 0.8333, 0.2178], ["Si", 0.0, 0.0, 0.2178], ["Si", 0.1667, 0.3333, 0.2178], ["Si", 0.3333, 0.6667, 0.2178], ["Si", 0.3333, 0.1667, 0.2178], ["Si", 0.5, 0.5, 0.2178], ["Si", 0.6667, 0.8333, 0.2178], ["Si", 0.5, 1.0, 0.2178], ["Si", 0.6667, 0.3333, 0.2178], ["Si", 0.8333, 0.6667, 0.2178], ["Si", 0.8333, 0.1667, 0.2178], ["C", 0.1667, 0.6667, 0.2314], ["C", 0.3333, 0.0, 0.2314], ["C", 0.1667, 0.1667, 0.2314], ["C", 0.3333, 0.5, 0.2314], ["C", 0.5, 0.8333, 0.2314], ["C", 0.5, 0.3333, 0.2314], ["C", 0.6667, 0.6667, 0.2314], ["C", 0.8333, 0.0, 0.2314], ["C", 0.6667, 0.1667, 0.2314], ["C", 0.8333, 0.5, 0.2314], ["C", 0.0, 0.8333, 0.2314], ["C", 0.0, 0.3333, 0.2314], ["H", 0.1667, 0.6667, 0.2545], ["H", 0.3333, 0.0, 0.2545], ["H", 0.1667, 0.1667, 0.2545], ["H", 0.3333, 0.5, 0.2545], ["H", 0.5, 0.8333, 0.2545], ["H", 0.5, 0.3333, 0.2545], ["H", 0.6667, 0.6667, 0.2545], ["H", 0.8333, 0.0, 0.2545], ["H", 0.6667, 0.1667, 0.2545], ["H", 0.8333, 0.5, 0.2545], ["H", 0.0, 0.8333, 0.2545], ["H", 0.0, 0.3333, 0.2545], ["O", 0.1051, 0.471, 0.8277], ["O", 0.9532, 0.1916, 0.6751], ["O", 0.4755, 0.2177, 0.725], ["Hf", 0.9632, 0.8162, 0.8235], ["Al", 0.2469, 0.0965, 0.818], ["Hf", 0.7917, 0.5007, 0.8691], ["O", 0.1876, 0.9896, 0.7394], ["O", 0.0085, 0.6127, 0.7363], ["Hf", 0.8778, 0.6446, 0.7056], ["O", 0.0002, 0.496, 0.629], ["O", 0.8424, 0.6888, 0.9639], ["O", 0.6519, 0.708, 0.901], ["Hf", 0.8714, 0.328, 0.6631], ["Hf", 0.6299, 0.1884, 0.8125], ["O", 0.3806, 0.3806, 0.7486], ["O", 0.316, 0.666, 0.9653], ["O", 0.9402, 0.9184, 0.6818], ["Hf", 0.1784, 0.2861, 0.7582], ["O", 0.6224, 0.0159, 0.7913], ["O", 0.3392, 0.1775, 0.9645], ["O", 0.9127, 0.6599, 0.7932], ["O", 0.8005, 0.4006, 0.8292], ["O", 0.5133, 0.5079, 0.6271], ["O", 0.6668, 0.8205, 0.9627], ["Hf", 0.175, 0.675, 0.6551], ["O", 0.3859, 0.4903, 0.6859], ["O", 0.1826, 0.6632, 0.9122], ["Al", 0.0045, 0.8465, 0.9486], ["Hf", 0.4996, 0.1553, 0.6543], ["Hf", 0.4994, 0.7116, 0.6876], ["O", 0.6669, 0.3342, 0.628], ["O", 0.9985, 0.9959, 0.6286], ["O", 0.4392, 0.7202, 0.7933], ["O", 0.7014, 0.9062, 0.6907], ["O", 0.178, 0.3398, 0.9644], ["O", 0.8243, 0.1787, 0.9628], ["Hf", 0.6592, 0.9823, 0.9378], ["Hf", 0.8713, 0.9471, 0.7221], ["Hf", 0.6689, 0.5146, 0.6515], ["O", 0.9817, 0.1877, 0.8652], ["O", 0.5185, 0.8895, 0.9061], ["O", 0.014, 0.9952, 0.9655], ["Hf", 0.7923, 0.1676, 0.8812], ["O", 0.909, 0.7967, 0.737], ["Al", 0.1688, 0.6615, 0.9489], ["O", 0.1795, 0.1847, 0.9087], ["O", 0.1466, 0.6751, 0.7932], ["O", 0.4708, 0.6937, 0.7284], ["O", 0.6836, 0.1702, 0.9174], ["O", 0.8365, 0.4969, 0.6741], ["O", 0.1469, 0.328, 0.718], ["O", 0.6719, 0.1967, 0.6807], ["Hf", 0.0777, 0.276, 0.8295], ["O", 0.1999, 0.1549, 0.6794], ["O", 0.8321, 0.0301, 0.9066], ["O", 0.7069, 0.464, 0.7273], ["Hf", 0.3083, 0.308, 0.9396], ["O", 0.9095, 0.2091, 0.8061], ["O", 0.6757, 0.8438, 0.6291], ["O", 0.609, 0.4896, 0.8601], ["O", 0.5578, 0.0368, 0.7352], ["O", 0.9763, 0.0916, 0.7552], ["Hf", 0.8115, 0.3631, 0.9354], ["O", 0.8789, 0.3801, 0.8899], ["Hf", 0.9431, 0.4808, 0.7959], ["O", 0.7564, 0.5056, 0.9152], ["Hf", 0.2852, 0.6691, 0.8204], ["Hf", 0.3496, 0.7452, 0.8866], ["O", 0.34, 0.7507, 0.6836], ["O", 0.3266, 0.1416, 0.6285], ["O", 0.3334, 0.0038, 0.6778], ["O", 0.3073, 0.8083, 0.85], ["Hf", 0.6858, 0.2602, 0.7312], ["Hf", 0.357, 0.0028, 0.7205], ["O", 0.1094, 0.0268, 0.8479], ["O", 0.1709, 0.3331, 0.6293], ["O", 0.8852, 0.3294, 0.7159], ["O", 0.0721, 0.7652, 0.6817], ["Hf", 0.6546, 0.606, 0.9347], ["O", 0.7576, 0.3148, 0.7741], ["O", 0.9315, 0.6948, 0.8575], ["O", 0.6755, 0.625, 0.6893], ["O", 0.5077, 0.0146, 0.6273], ["O", 0.1413, 0.8077, 0.9638], ["O", 0.8325, 0.8905, 0.8153], ["O", 0.1006, 0.4233, 0.7665], ["O", 0.5186, 0.9918, 0.9649], ["Hf", 0.0812, 0.4747, 0.724], ["O", 0.4577, 0.4537, 0.9119], ["O", 0.3179, 0.6669, 0.6282], ["O", 0.2976, 0.8255, 0.7481], ["O", 0.4953, 0.4921, 0.9654], ["O", 0.0012, 0.5063, 0.9628], ["Hf", 0.0165, 0.0307, 0.8901], ["O", 0.1628, 0.8306, 0.6281], ["Hf", 0.5047, 0.4186, 0.7135], ["Hf", 0.8091, 0.012, 0.7871], ["Hf", 0.8314, 0.9943, 0.6546], ["O", 0.1414, 0.9333, 0.7984], ["O", 0.4318, 0.1532, 0.8155], ["Hf", 0.1314, 0.9649, 0.6601], ["O", 0.0955, 0.4812, 0.6789], ["O", 0.3887, 0.6031, 0.8647], ["O", 0.2038, 0.231, 0.8037], ["O", 0.9944, 0.8647, 0.9123], ["O", 0.7117, 0.8917, 0.7519], ["O", 0.6755, 0.3497, 0.9653], ["O", 0.8271, 0.1666, 0.6287], ["Al", 0.5199, 0.562, 0.8795], ["Hf", 0.1843, 0.3236, 0.6721], ["O", 0.8291, 0.6645, 0.6271], ["Hf", 0.4951, 0.8401, 0.7577], ["Hf", 0.0994, 0.8014, 0.762], ["O", 0.6579, 0.1173, 0.8496], ["O", 0.5168, 0.3375, 0.6742]]}, "definitions": "The barrier for holes is the channel's valence edge less the insulator's, and that for electrons is the insulator's conduction edge less the channel's. By our own rule, the glass's valence edge passes over one filled level for every 20 anions, which in oxides usually puts it 0.2 to 0.7 eV under the highest, and with nitrogen can put it further. Its conduction edge passes over up to as many empty levels that are spread over fewer than ten atoms.", "run_times": ["r²SCAN and HSE06 on the channel's crystal (8 atoms): 8 s on 16 vCPUs (Intel Xeon).", "melt, quench and vibrations of the glass with PET-MAD, 6 runs (103 atoms): 2,058 to 2,235 s each on 4 vCPUs (AMD EPYC).", "r²SCAN relaxation of the glass in the DFT code, 6 runs (103 atoms): 117 to 565 s each on 16 vCPUs (AMD EPYC, Intel Xeon).", "levels of the glass in the DFT code, once with HSE06 and twice with dielectric-dependent PBE0, 6 runs (103 atoms): 446 to 1,844 s each on 16 vCPUs (AMD EPYC, Intel Xeon).", "melt and quench of the insulator on the channel with PET-MAD, 10 runs (283 atoms): 1,104 to 4,761 s each on 16 vCPUs (AMD EPYC, Intel Xeon).", "r²SCAN relaxation of the stack in the DFT code, 10 runs (379 atoms): 245 to 524 s each on 16 vCPUs (AMD EPYC, Intel Xeon)."]}